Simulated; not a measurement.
{"formula": "Ti4Rh2In5", "space_group": "P2/m", "property": "orbital make-up of the electronic states", "method": {"name": "r²SCAN, with Löwdin's projections of the states", "program": "our DFT code", "known_error": "In our tests on 61 crystals, our DFT code and VASP agreed within 0.05 eV on a centre and 1 point on a share nine times in ten, but another choice of orbitals often changes a share by 10 to 60% of itself, and typically moves a centre by 0.1 eV, or by 0.3 for an early metal's d and 0.7 for a metal's p."}, "notes": ["Our DFT code projects the states on free atoms' orbitals, made orthogonal by Löwdin's method, and our own script averages over energy, so counts and shares are approximate.", "A shell's centre is the mean energy of the middle 80% of its filled states, over all its element's atoms, and its marks are the means around their 10% and 90% points. Its count includes its share of the bonds, so a formally empty shell has one too.", "Energies are from the Fermi level, and states are counted down to −12 eV, or −17 for Ti 3d, In 5s and In 5p. A shell may have gaps between its marks, so its centre is a mean and needn't be a level. Weight in a distant band can pull a mark far out, and the centre too.", "Densities of states are of both spins, and are converged to about 5%, except beside narrow peaks and in dips. Those at the Fermi level are averaged over about 0.1 eV, so beside a steep edge they take in its tail.", "The rest of the states lies in shells that aren't named, such as most elements' outer s, or in no orbital, as between the atoms. Most metals' empty p shells aren't projected on, so their neighbours' counts and shares take in part of that weight.", "These states are calculated without spin–orbit coupling, which would split In 5p."], "caution": "The crystal's structure or ground state is in some doubt; see the notes after the results.", "structure": {"cell": {"a": 7.436, "b": 3.046, "c": 9.123, "beta": 94.33}, "sites": [["Ti", "2m", 0.3041, 0, 0.1486], ["Ti", "2m", 0.2934, 0, 0.5687], ["Rh", "2n", 0.4157, 0.5, 0.3621], ["In", "1b", 0, 0.5, 0], ["In", "2n", 0.033, 0.5, 0.334], ["In", "2n", 0.3506, 0.5, 0.8643]], "relaxed_in": "r²SCAN", "starting_structure": "a calculated one, made by putting other elements into a structure from the Materials Project or the Crystallography Open Database and relaxing it with the learned potential PET-OMat"}, "values": {"filled_shells": {"Ti 3d": {"electrons_per_atom": 2.8, "centre_eV": -1.88, "lower_mark_eV": -4.6, "upper_mark_eV": -0.3}, "Rh 4d": {"electrons_per_atom": 8.3, "centre_eV": -3.36, "lower_mark_eV": -4.7, "upper_mark_eV": -1.9}, "In 5s": {"electrons_per_atom": 1.1, "centre_eV": -5.99, "lower_mark_eV": -8.9, "upper_mark_eV": -2.2}, "In 5p": {"electrons_per_atom": 2.3, "centre_eV": -3.21, "lower_mark_eV": -7.3, "upper_mark_eV": -0.7}}, "states_at_the_fermi_level_per_eV_per_atom": 0.38, "mean_states_per_eV_per_atom_in_ranges_from_the_fermi_level": {"−1.5 to 0 eV": 0.64, "−0.3 to 0 eV": 0.51, "0 to 0.3 eV": 0.55, "0 to 1.5 eV": 1.04}, "shares_at_the_fermi_level_percent": {"Ti 3d": 62, "Rh 4d": 16, "In 5p": 15, "In 5s": 2, "the rest": 4}, "states_at_the_fermi_level_per_eV_per_atom_of_its_element": {"Ti 3d": 0.65, "Rh 4d": 0.34, "In 5s": 0.019, "In 5p": 0.13}}, "ground_state": {"method": "r²SCAN", "program": "our DFT code", "energy_above_hull_meV_per_atom": 27, "magnetic_order": "antiferromagnetic", "kind_of_order_is_decided_in_this_method": false}, "notes_on_the_results": {"notes": ["Within 1.5 eV of the Fermi level the density of states, per eV and atom and averaged over about 0.1 eV, is highest (1.48) at the upper end of that range. Within 1.5 eV of the Fermi level it is lowest (0.38) at the Fermi level.", "The remaining notes are on the crystal's structure and ground state.", "The magnetic order is undecided, since the lowest states are too close to rank with confidence. Only some starts reach its moments, and DFT often gives such a metal moments that the real one lacks, so this one's may not be real."]}, "run_times": {"this_property": ["Our DFT code, r²SCAN single point with density of states (22 atoms, 180 k-points, 792-point k-mesh for the density of states, spin-polarised): 14 min on 16 vCPUs (AMD EPYC)."]}}